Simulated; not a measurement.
{"formula": "Fr2TlSbBr6", "space_group": "Fm-3m", "property": "electric field gradients and quadrupole couplings", "method": {"name": "r²SCAN+rVV10", "program": "dft", "known_error": "In our tests on 74 crystals, 83 quadrupole couplings of various elements lay typically 10% from the measured ones, and within 25% four times in five, though small ones can be far off."}, "notes": ["The gradients are for atoms at rest. Vzz is the tensor's principal value of largest size. A coupling is the size of eQVzz/h, for the isotope's tabulated quadrupole moment Q (Stone, IAEA, INDC(NDS)-0833, 2021).", "Spin–orbit coupling is left out, which can move the gradients at and beside Tl and Sb. In our tests it moved some heavy elements' by next to nothing, and Bi's in Bi₂Se₃ by over half.", "The remaining notes are on the crystal's structure and ground state.", "Nearly all the compounds of Fr from which the hull is built are copies of like elements' compounds, so a missing competing phase is likelier than usual.", "Without spin–orbit coupling, the gap in r²SCAN+rVV10 of a halide of Tl or Pb is typically about 10% too narrow.", "With spin–orbit coupling a gap in r²SCAN+rVV10 is usually too narrow, so it needn't be nearer the real one than the gap without."], "structure": {"cell": {"a": 11.704}, "sites": [["Fr", "8c", 0.25, 0.25, 0.25], ["Tl", "4a", 0, 0, 0], ["Sb", "4b", 0.5, 0.5, 0.5], ["Br", "24e", 0.2621, 0, 0]], "relaxed_in": "r²SCAN+rVV10", "starting_structure": "a guess, made by putting other elements into another crystal's structure, with its cell estimated from like compounds, by learned potentials and a fit to DFT's volumes"}, "values": {"sites": {"Fr": {"Vzz_1e21_V_per_m2": 0.0}, "Tl": {"Vzz_1e21_V_per_m2": 0.0}, "Sb": {"Vzz_1e21_V_per_m2": 0.0}, "Br": {"Vzz_1e21_V_per_m2": 25.6, "asymmetry": 0.0, "Vzz_axis": "along ⟨100⟩ (along its bonds to Sb and Tl)", "isotope": "79Br", "quadrupole_coupling_size_MHz": 191, "highest_NQR_line_MHz": 95.6}}}, "ground_state": {"method": "r²SCAN+rVV10", "program": "dft", "energy_above_hull_meV_per_atom": 29, "magnetic_order": "none"}, "notes_on_the_results": {"notes": ["Among the atoms of Br, Vzz lies along 3 different directions.", "By Löwdin's projections, Br's p orbital along the axis of Vzz holds 1.61 electrons, and the two across it 1.93 each on average. These counts move charge from anions to cations, so they compare only between sites with like neighbours, and to about 0.03 electron. In our tests such counts followed large changes of a gradient, but not always those of about 10%."]}, "run_times": {"this_property": ["r²SCAN+rVV10 single point with electric field gradients (10 atoms, 5×5×5 k-mesh): 42 s on 4 vCPUs (Intel Xeon).", "r²SCAN+rVV10 single point (10 atoms, 5×5×5 k-mesh): 42 s on 4 vCPUs (Intel Xeon).", "Together these used 5.6 vCPU-minutes."]}}